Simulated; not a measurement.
{"film": "amorphous InGaZnO₄ (cooled at 3 K/ps)", "defect": "an oxygen vacancy", "method": "Plane-wave PAW DFT in VASP 6.6.1, with the potentials In_d, Ga_d_GW, Zn, O and H, at 450 eV, in a periodic amorphous cell of about 72 metal atoms, made self-consistent at the one k-point (¼, ¼, ¼). Each run begins with a rough one in PBEsol, which in a charged cell gives a BRMIX warning, as it starts from neutral atoms. Every run is a single point at a structure that r²SCAN relaxed in our DFT code, in a cell that a learned potential had quenched. A defect's structure is a minimum from a search about one site. It needn't be the lowest there, nor its charge the stable one. The cell has one defect for about 100 O, and a uniform background cancels any charge. Its O are matched to the perfect film's by the least movement, which also names any vacant site, and a distance from the defect is from the nearest of that site and its H. r²SCAN and LAK are meta-GGAs, and HSE06 is a screened hybrid. A hyperfine coupling, as ESR or ENDOR sees it, is between the cell's one unpaired electron and a nucleus, with the atoms at rest, scalar relativity and no spin–orbit coupling. It has an isotropic (Fermi contact) part and a dipolar one, and its principal values include both. The core's polarisation is included for O, and left out for the metals. The nuclear g-factors are 5.586 for ¹H, −0.758 for ¹⁷O, 1.231 for ¹¹⁵In, 1.344 for ⁶⁹Ga and 0.350 for ⁶⁷Zn, from PySCF's table. An atom's spin is that within its own sphere, so the atoms' spins add up to less than one, and H's small sphere holds only about 37% of a neutral H atom's. The spread is the share of the atoms over which the spin lies, by the participation ratio of their spins' sizes. The pattern's standard deviation is that in field of all the ESR lines together, resolved splittings included, from the couplings of all the cell's In, Ga and H, taken as those isotopes, over all directions, at a g of 2 and in a much greater field. It isn't one line's width, and where one nucleus gives most of it, ESR may see separate lines. In, Ga and Zn count as bonded to O within 2.65, 2.35 and 2.5 Å, and to H within 2.45, 2.2 and 2.25, and H to O within 1.3.", "film's_making": "The film is modelled by 8 cubic, periodic and stoichiometric cells of 168 atoms, with no surface and no hydrogen of their own. A learned potential cooled each from a melt, at 3 K/ps from 1,900 to 700 K, at no pressure. r²SCAN relaxed the cells to zero pressure, though a cube keeps a shear stress of about 1 GPa, and aged them: it put a vacancy (neutral, and +2) or a proton at each O, or a hydride beside each metal atom, relaxed, undid that and relaxed again, and kept any form that was over 0.04 eV lower with no O–O or metal–metal bond. A wider search can still find lower ones. A sputtered or ALD film isn't made so, and its structure may differ.", "known_errors": "Such a form is almost never the stable one, and many sites have none. Of about 2,100, 99% lay over the mean of the two neighbouring charges in HSE06, and a neutral H atom by 1.7 to 3.2 eV. In eight small radicals in r²SCAN, each element's largest principal values were on average within 3% of those of PySCF with all electrons. In another, whose spin lies in a p orbital of O, r²SCAN's isotropic part there was 50% too large, and HSE06's 4%. At a Zn with spin in its d shell, the core's term that is left out can exceed the isotropic coupling. In six defects' cells in r²SCAN, four k-points moved the largest isotropic coupling by at most 3%, though in three the gap closed, so a larger cell, which wasn't tried, might not hold the electron so. LAK's and HSE06's values are at r²SCAN's structure, and would differ at their own. No second code has repeated a film.", "lab_check": "Against the largest principal values at ten nuclei, of interstitial Zn in ZnSe, H in CaF₂, muonium in MgO and the radicals ZnH, GaO and InO, HSE06's median miss was 5%, with eight within 30%, which passes our bars of 15% and three quarters. r²SCAN's was 5%, and LAK's 6%. But the only Ga and In among them, in GaO and InO, were 46 and 68% too small in HSE06, 30 and 44% in r²SCAN, and 10 and 12% in LAK. We found no measured coupling of a vacancy, or in a film.", "series": "Hyperfine couplings: oxygen vacancies in amorphous InGaZnO₄ (cooled at 3 K/ps)", "cell": {"name": "cell 8, site 156", "atoms_with_no_defect": "In24 Ga24 Zn24 O96", "side_Å": 12.8, "film's_density_g/cm³": 5.88}, "charge": "+1", "metals_about_the_vacant_site_in_the_perfect_film": "In3Zn", "atoms_within_4_Å_of_the_defect_or_described_below,_by_their_numbers_in_this_cell,_xyz_in_Å": "the vacant site: 0.00 0.00 0.00; In 18: 0.93 -1.83 -0.06; Zn 69: 0.76 1.79 1.10; O 131: -1.13 1.70 1.36; In 21: -1.86 -0.47 1.72; O 143: -1.22 -2.36 0.35; O 101: 1.24 -1.05 -2.18; O 85: -2.85 0.11 -0.25; O 118: -0.72 2.29 -1.74; In 2: 0.23 0.75 -2.99; O 126: 2.13 0.80 2.11; O 114: 1.43 -1.94 2.08; O 84: 2.01 1.47 -2.05; In 9: -2.32 2.25 -0.39; Ga 36: 2.95 -0.16 -1.67; Ga 35: 1.20 -0.46 3.17; O 83: -0.49 0.20 3.40; Ga 32: -2.91 -0.43 -2.01; O 134: 3.17 -1.60 -0.40; O 112: -1.58 -0.19 -3.23; O 103: 1.09 3.51 0.29; Ga 43: 1.83 3.16 -1.38; In 22: 3.13 -3.05 2.57; In 5: -0.95 2.30 3.51", "about_this_form": ["In r²SCAN this form's highest filled level lies over the conduction edge or within 0.6 eV of it, so in a larger cell the band may take its electrons."], "electrons": "one more than O²⁻, OH⁻, H⁻ and H₂ need", "spin's_spread": {"r²SCAN": 0.124, "LAK": 0.099, "HSE06": 0.076}, "atom_with_the_most_spin_in_its_sphere": {"r²SCAN": "In 18", "LAK": "In 18", "HSE06": "In 18"}, "nuclei,_which_are_any_H_and_the_atoms_with_the_most_spin_or_contact_density": [{"nucleus": "¹¹⁵In of atom 18", "neighbours": "O at 2.09, 2.20, 2.25, 2.28 and 2.28 Å; nearest metal Ga at 3.07 Å", "from_the_defect_Å": 2.06, "in_the_perfect_film": "O at 2.10, 2.10, 2.17, 2.27, 2.34 and 2.35 Å; nearest metal Ga at 3.12 Å", "moved_from_there_Å": 0.04, "spin_in_s,_p_and_d": {"r²SCAN": "0.083 0.033 0.002", "LAK": "0.093 0.039 0.001", "HSE06": "0.104 0.036 0.004"}, "isotropic_coupling_MHz": {"r²SCAN": 2586, "LAK": 2661, "HSE06": 2993}, "principal_values_MHz": {"r²SCAN": [2550, 2551, 2658], "LAK": [2616, 2618, 2749], "HSE06": [2951, 2951, 3077]}}, {"nucleus": "¹⁷O of atom 143", "neighbours_(and_how_many_O_each_metal_has)": "Ga at 1.95 Å (5 O), Zn at 2.04 Å (4 O), In at 2.25 Å (5 O), In at 2.42 Å (6 O)", "from_the_defect_Å": 2.68, "in_the_perfect_film": "Ga at 1.91 Å (5 O), Zn at 2.01 Å (4 O), In at 2.26 Å (6 O), In at 2.35 Å (6 O)", "moved_from_there_Å": 0.13, "spin_in_s,_p_and_d": {"r²SCAN": "0.009 0.028 0.000", "LAK": "0.010 0.034 0.000", "HSE06": "0.011 0.028 0.000"}, "isotropic_coupling_MHz": {"r²SCAN": -88, "LAK": -92, "HSE06": -105}, "principal_values_MHz": {"r²SCAN": [-82, -83, -99], "LAK": [-86, -86, -104], "HSE06": [-98, -99, -117]}}, {"nucleus": "¹⁷O of atom 101", "neighbours_(and_how_many_O_each_metal_has)": "Ga at 1.99 Å (5 O), Ga at 2.15 Å (6 O), In at 2.22 Å (6 O), In at 2.28 Å (5 O)", "from_the_defect_Å": 2.72, "in_the_perfect_film": "Ga at 2.01 Å (6 O), Ga at 2.02 Å (5 O), In at 2.15 Å (5 O), In at 2.34 Å (6 O)", "moved_from_there_Å": 0.17, "spin_in_s,_p_and_d": {"r²SCAN": "0.006 0.024 0.000", "LAK": "0.006 0.030 0.000", "HSE06": "0.007 0.026 0.000"}, "isotropic_coupling_MHz": {"r²SCAN": -56.0, "LAK": -58.6, "HSE06": -64.3}, "principal_values_MHz": {"r²SCAN": [-51.2, -51.4, -65.5], "LAK": [-53.2, -53.4, -69.3], "HSE06": [-58.8, -58.9, -75.2]}}, {"nucleus": "¹¹⁵In of atom 21", "neighbours": "O at 2.15, 2.20, 2.27, 2.28, 2.32 and 2.42 Å; nearest metal Zn at 3.16 Å", "from_the_defect_Å": 2.58, "in_the_perfect_film": "O at 2.17, 2.17, 2.22, 2.26, 2.29 and 2.45 Å; nearest metal Zn at 3.06 Å", "moved_from_there_Å": 0.27, "spin_in_s,_p_and_d": {"r²SCAN": "0.017 0.004 0.001", "LAK": "0.017 0.004 0.001", "HSE06": "0.021 0.006 0.001"}, "isotropic_coupling_MHz": {"r²SCAN": 534, "LAK": 464, "HSE06": 587}, "principal_values_MHz": {"r²SCAN": [528, 529, 546], "LAK": [457, 459, 478], "HSE06": [579, 580, 603]}}, {"nucleus": "¹¹⁵In of atom 22", "neighbours": "O at 2.09, 2.09, 2.13, 2.14 and 2.21 Å; nearest metal Ga at 3.04 Å", "from_the_defect_Å": 5.07, "in_the_perfect_film": "O at 2.08, 2.10, 2.13, 2.13 and 2.21 Å; nearest metal Ga at 3.04 Å", "moved_from_there_Å": 0.04, "spin_in_s,_p_and_d": {"r²SCAN": "0.010 0.002 0.001", "LAK": "0.009 0.003 0.000", "HSE06": "0.010 0.003 0.001"}, "isotropic_coupling_MHz": {"r²SCAN": 298, "LAK": 256, "HSE06": 296}, "principal_values_MHz": {"r²SCAN": [295, 296, 304], "LAK": [253, 254, 263], "HSE06": [292, 293, 303]}}, {"nucleus": "¹¹⁵In of atom 5", "neighbours": "O at 2.07, 2.15, 2.16, 2.24 and 2.38 Å; nearest metal Zn at 3.00 Å", "from_the_defect_Å": 4.3, "in_the_perfect_film": "O at 2.09, 2.11, 2.19, 2.21, 2.38 and 2.63 Å; nearest metal Zn at 3.12 Å", "moved_from_there_Å": 0.26, "spin_in_s,_p_and_d": {"r²SCAN": "0.008 0.000 0.001", "LAK": "0.008 0.000 0.001", "HSE06": "0.008 0.000 0.001"}, "isotropic_coupling_MHz": {"r²SCAN": 259, "LAK": 213, "HSE06": 232}, "principal_values_MHz": {"r²SCAN": [259, 259, 261], "LAK": [212, 213, 215], "HSE06": [231, 231, 233]}}], "ESR_pattern's_standard_deviation_mT": {"whole": {"r²SCAN": 276.2, "LAK": 280.5, "HSE06": 316.5}, "without_the_nucleus_that_adds_most": {"r²SCAN": 76.3, "LAK": 64.1, "HSE06": 76.3}}, "run_times": ["r²SCAN single point with spin, and hyperfine couplings, in VASP (167 atoms): 2,053 s on 16 vCPUs (Intel Xeon).", "LAK single point with spin, and hyperfine couplings, in VASP (167 atoms): 2,355 s on 16 vCPUs (AMD EPYC).", "HSE06 single point with spin, and hyperfine couplings, in VASP (167 atoms): 4,252 s on 32 vCPUs (AMD EPYC)."]}